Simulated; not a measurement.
{"formula": "In6WO12", "space_group": "R-3", "property": "point defect", "of": {"defect": "W on In's site"}, "method": {"name": "r²SCAN supercell at one k-point, searched from several starting structures in PBEsol, relaxed in VASP, given its energies by single points in our DFT code, corrected for its size, and set against HSE06's band edges, with VASP's changes of energy in a larger supercell of 152 atoms", "program": "VASP 6.6.1 for the supercells' structures, with our DFT code for their energies, our DFT code for the band edges and the permittivity, and pydefect 0.10.1 for the correction", "known_error": "This sort of defect wasn't checked systematically, but donors' levels deeper than 0.1 eV were 0.4 eV from measured ones on average, and anion vacancies' 0.6 eV; formation energies were 0.5 eV off for Schottky and Frenkel pairs, nearly all in halides, and a like calculation of neutral oxygen vacancies was 0.8 eV off; those tests had no larger supercell. All those tests but the oxygen vacancies' had VASP's energies for the supercells, and not our DFT code's. The cells weren't relaxed again in our DFT code, which would usually change the energies only slightly. A capture's relaxation and emission peak are more sensitive to that."}, "notes": ["Charges from +3 to +1 were calculated, in a supercell of 76 atoms whose images lie 9.5 Å apart. There, at one mean-value k-point, away from Γ, VASP relaxed 22 defect structures with PBEsol, and then, with r²SCAN, the best at each charge that the defect held. A relaxation stops, often at its first step in the second functional, once it is predicted to gain under 4 meV more in the first or 8 meV in the second, and that gain is counted. One that runs out of steps may have up to 50 meV left. The size correction (after Kumagai and Oba) uses a static permittivity of 18 to 45 by axis.", "Where W has a partly filled d or f shell, its levels are less sure, since r²SCAN misplaces such a shell.", "Each charge's spin was chosen at a k-point that splits degenerate levels, and in PBEsol unless another came close there, so a higher one may be the true one. Only the nearest neighbours are listed, so longer bonds may be left out. In such a compound of W, HSE06's gap may be too wide as well as too narrow, and the levels' depths err with it. The edges' error also passes into the formation energies of charged states, and of those with a shallow or localised carrier.", "The remaining notes are on the crystal's structure and ground state.", "The gap in r²SCAN is typically 20 to 30% too narrow, by our tests."], "caution": "Some of these results are doubtful; see the notes after them.", "values": {"host_band_gap_eV": 3.7, "stable_charges": [3, 2, 1], "further_charges_may_be_stable": true, "transition_levels": [{"charges": "+3/+2", "above_valence_band_eV": 3.04, "below_conduction_band_eV": 0.66, "kind": "electron localised at the defect"}, {"charges": "+2/+1", "above_valence_band_eV": null, "below_conduction_band_eV": null}], "formation_energy_with_fermi_level_at_valence_band_top_eV": {"+3": -8.49, "+2": -5.45, "+1": null}, "formation_energy_with_fermi_level_in_mid_gap_eV": -2.94, "growth_for_these_energies": {"favours_the_defect": "most", "chemical_potentials_from_elements_at_0_K_eV": {"W": -2.18, "In": -1.09}, "in_equilibrium_with": ["the phases into which the crystal would decompose, in its place", "solid In₂O₃ from the Materials Project", "solid In₂WO₆ (structure by analogy)", "solid W₉O₂₆ (structure by analogy)"]}, "opposite_growth": {"chemical_potentials_from_elements_at_0_K_eV": {"W": -5.96, "In": -2.98}, "in_equilibrium_with": ["the phases into which the crystal would decompose, in its place", "O₂ gas at 1000 K and 1 bar", "solid In₂O₃ from the Materials Project", "solid In₂WO₆ (structure by analogy)"], "adds_to_formation_energy_eV": 1.89}, "unpaired_electrons": {"+3": 0, "+2": 1}, "capture_of_a_carrier": {"charge_before": 2, "captures": "hole", "zero_phonon_line_eV": 3.04, "relaxation_energy_eV": 0.92, "mean_phonon_energy_meV": 65, "huang_rhys_factor": null, "classical_barrier_to_nonradiative_capture_eV": 1.22, "emission_peak_if_radiative_eV": 2.12, "emission_width_at_300_K_eV": 0.62}}, "structure": {"cell": {"a": 9.517, "c": 8.951}, "sites": [["In", "18f", 0.0331, 0.2492, 0.6442], ["W", "3a", 0, 0, 0], ["O", "18f", 0.0167, 0.1766, 0.8813], ["O", "18f", 0.0193, 0.2186, 0.3945]], "relaxed_in": "r²SCAN", "starting_structure": "a measured one from the Crystallography Open Database"}, "ground_state": {"method": "r²SCAN", "program": "our DFT code", "energy_above_hull_meV_per_atom": 7, "magnetic_order": "none"}, "notes_on_the_results": {"notes": ["Aligned by the mean electrostatic potential, HSE06's valence-band top lies 0.75 eV below r²SCAN's, and its conduction-band bottom 0.24 eV above r²SCAN's, whose gap is 2.71 eV with the supercell's settings. These values leave out spin–orbit coupling, which hardly changes the ground state's gap. Unless it is said below, a deep level stays put while those edges move, so its depth changes by that edge's shift.", "The formation energies and levels are from single points in our DFT code with r²SCAN, at the same k-point, on the structures that VASP relaxed: the perfect cell's and the defect's at charges of +3, +2 and +1, and also as the trapped electron distorts it. The elements' energies are our DFT code's too, as the chemical potentials are. The structures, the spins, the orbitals that decide which states count, the band masses, the changes in the larger supercell and the relaxation that follows a capture are VASP's. So are r²SCAN's own gap and band edges above, and the energy by which the perfect crystal traps a carrier, which therefore compares only roughly with the energies here.", "With r²SCAN, VASP also relaxed the states that are stable or nearly so in a larger supercell, of 152 atoms whose images lie 12.5 Å apart, and corrected them likewise. That changed their energies by −0.01 eV at +3, +0.01 eV at +2, −0.04 eV at +2 with the electron trapped and −0.06 eV at +1. The results include those changes, while the structures, the relaxation that follows a capture and any other state's energy are the first cell's. Counting from the valence-band top, the first cell alone gave (+3/+2) at 3.06 eV; (+2/+1) not settled; (+1/0) not settled.", "At the level (+3/+2) the electron is localised on a single W (one with 6 O neighbours). Its energy is taken from the orbital that it fills, in the distorted cell with that orbital empty, since r²SCAN would spread it out, and moves with the conduction-band bottom from r²SCAN to HSE06. The level (+2/+1) isn't given: a further electron may well be held like the one before it, but this method can't show how deeply. It isn't known whether the defect can turn negative.", "At a charge of +3, it has 6 O at 1.88 to 2.11 Å, where In had 6 O at 2.07 to 2.29 Å. At a charge of +2 the defect has the localised electron. 72% of its orbital is on one W. The W's 6 bonds to O, of 1.88 to 2.11 Å, lengthen by between 0.04 and 0.19 Å. The W moves 0.20 Å relative to those neighbours. Farther out, one O at 2.99 Å moves most, by 0.45 Å inwards.", "These energies put the crystal 7 meV per atom above its competing phases of other formulas, which is within the functional's error, so it is taken as level with them, which narrows the chemical potentials' range or fixes them.", "At a charge of +2 the defect can capture a hole from the valence-band top, which frees 3.04 eV. The atoms then move, by 4.8 amu^½ Å in mass-weighted distance, and give 0.92 eV to phonons, so the emission peaks at 2.12 eV. Of that relaxation, 0.39 eV is the correction for the cell's size, mostly for the ions' polarisation beyond it. The motion and its forces are only those within the cell. By the forces that set off that motion, the phonons' mean energy is 65 meV, and so the Huang–Rhys factor is 14. That makes the band 0.57 eV wide at half its height in the cold, and 0.62 eV at 300 K. The two states' parabolas cross 1.2 eV up, which is the classical barrier to capture without light. Any error in HSE06's gap passes into these energies. Stiff modes rule the phonons' mean energy, and far softer ones the atoms' motion, so that Huang–Rhys factor can't be trusted. This isn't the light of a transition within W's own d or f shells, which wasn't calculated. The hole is taken from its band's edge, though by this method it first traps itself in this crystal, by 0.78 eV, which would lower the zero-phonon line by as much. In our tests in GaN, this method's emission peaks were 0.15 to 0.9 eV too low.", "These further numbers aren't settled. By r²SCAN's own states, at +3, +2 and +1, without the trapped one, (+2/+1) lies 0.06 eV below the conduction-band bottom.", "Whether a charge more negative than +1 is stable isn't known, since that turns on an energy that this method can't give.", "These numbers aren't settled, and are only for information. With the Fermi level at the valence-band top, the formation energy came out at −1.76 eV or less at a charge of +1 and 1.93 eV or less at 0. A bound isn't a run's energy, but that of the next charge with a weakly bound carrier added.", "O₂ is taken as no richer than at 1000 K and 1 bar, and all else is at 0 K. With the Fermi level less than 2.83 eV above the valence-band top its energy is below zero, so it would form until it had pushed the Fermi level back."]}, "run_times": {"this_property": ["Our DFT code, r²SCAN single point, 6 runs: from 5 s (19 atoms, 54 k-points) to 2.5 min (76 atoms, 1 k-point, spin-polarised, charged cell) on 4 vCPUs (Intel Xeon), summing to 7.4 min.", "Our DFT code, HSE06 single point with band energies (19 atoms, 54 k-points, bands at 2 k-points): 58 s on 16 vCPUs (AMD EPYC).", "Our DFT code, r²SCAN single point with band energies, 2 runs (19 atoms, 100 k-points): 14 s (bands at 4 k-points) and 46 s (bands at 14 k-points) on 4 vCPUs (Intel Xeon).", "Our DFT code, r²SCAN DFPT Γ-point phonons, permittivity and Born charges with their ground state (19 atoms, 81 k-points, further k-points of its own for the field's response): 52 s on 16 vCPUs (AMD EPYC).", "pydefect, finite-size charge corrections, 42 runs: 2 to 7 s each on 4 vCPUs, summing to 2.3 min.", "Its runs, timed or not, include those on the perfect crystal, and any on an element, but not those behind its hull of competing phases."]}}